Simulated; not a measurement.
{"formula": "CeFe2F8", "space_group": "Cm", "property": "magnetic ordering temperature, exchange couplings and magnons", "method": {"name": "r²SCAN+U (U = 1 eV on Ce and 2.5 eV on Fe) fit to collinear orders' energies, with a classical Monte Carlo", "program": "The DFT code and UppASD 6.0.2", "known_error": "On oxides and fluorides with a U it was mostly too low, and came within a quarter of the measured ordering temperature for 7 of 9 in our first test but only 1 of 11 in a second, where it gave 0.1 to 2 times the measured one, and it was far too high for a ferromagnetic iodide."}, "notes": ["The couplings are from the energies of collinear orders, with the relaxed crystal held. 55 runs were made, in cells of up to 22 atoms. The k-meshes have 72 to 150 points.", "The Curie–Weiss temperature is much rougher than an ordering temperature, and can have the wrong sign where couplings compete.", "With a U the couplings and magnons may still be too strong. Classical spins order too low, which can hide that in the temperature.", "An element's sites are numbered as they come in the structure.", "The remaining notes are on the crystal's structure and ground state.", "The crystal's structure is within 0.1 Å of space group Fmm2.", "In our tests on five chlorides and bromides, the gap in r²SCAN with a U was up to 1.5 eV too narrow. We have tested no fluoride, whose gap may be several eV too narrow.", "r²SCAN+U can choose the wrong magnetic order, or give one to a crystal that really has none.", "With a U, an order of the d orbitals can distort a crystal far more than it really does."], "values": {"curie_temperature_K": null}, "structure": {"cell": {"a": 6.982, "b": 7.004, "c": 6.85, "beta": 120.47}, "sites": [["Ce", "2a", 0, 0, 0], ["Fe", "2a", 0.3085, 0, 0.6179], ["Fe", "2a", 0.6888, 0, 0.379], ["F", "2a", 0.0306, 0, 0.6338], ["F", "2a", 0.3659, 0, 0.1478], ["F", "2a", 0.6037, 0, 0.6301], ["F", "2a", 0.7825, 0, 0.1526], ["F", "4b", 0.186, 0.1893, 0.3725], ["F", "4b", 0.4187, 0.2028, 0.8329]], "relaxed_in": "r²SCAN+U (U = 1 eV on Ce and 2.5 eV on Fe)", "starting_structure": "a calculated one from the Open Quantum Materials Database"}, "ground_state": {"method": "r²SCAN+U", "program": "dft", "energy_above_hull_meV_per_atom": 53, "magnetic_order": "ferrimagnetic"}, "notes_on_the_results": {"notes": ["Because of the f moments of Ce, none of the figures below is given as a value.", "They are fitted to E = −Σ J e·e over pairs of unit vectors, so a positive J favours parallel spins. There are 31 couplings, out to 7.3 Å, which take in those of longer bonds. Of the couplings, 17 are too small to tell from none, and taken as none. The fit has no separate term for 6 bonds within that reach, the shortest at 6.15 Å, so their couplings are either missing or taken in by others. The fit misses the energies by 0.26 meV per spin, where those energies span 22 meV per spin. So large a misfit could hide weak couplings that matter, so the results are rough. The spins are Ce 1.0, Fe1 5.0 and Fe2 4.0 μB, by the orders' net moments. Spin–orbit coupling is left out, and the functional describes the f moments of Ce badly, so what follows may be far from the truth.", "The chief couplings in meV, each with the first atom's number of such neighbours and how their spins lie: Ce–Fe1 −0.98 (1 at 3.65 Å, opposed), −1.01 (1 at 4.15 Å, opposed), −3.55 (2 at 4.17 Å, opposed), −0.88 (1 at 4.17 Å, opposed); Fe1–Fe2 −7.06 (1 at 3.77 Å, opposed), −5.89 (1 at 3.77 Å, opposed), −5.08 (2 at 3.77 Å, opposed); Ce–Fe2 +1.00 (1 at 4.15 Å, parallel), +0.97 (1 at 4.15 Å, parallel); Fe1–Fe1 −0.42 (4 at 4.94 Å, parallel), −0.32 (4 at 6.86 Å, parallel), −2.74 (2 at 6.98 Å, parallel); Ce–Ce −0.29 (4 at 6.86 Å, parallel), −1.83 (2 at 6.98 Å, parallel).", "All of one atom's couplings add up to: Ce +7.11, Fe1 +24.6, Fe2 +25.1 meV. In such a sum each counts as positive where it favours this order. In the model, parallel spins lie 22 meV per spin above this order, with the structure held.", "Cooled in UppASD, the model ends in a spiral or canted state, 0.03 meV per spin below this order. That gain is only 0.3% of the cooled state's energy. In that state the Fe1–Fe2 pairs at 3.77 Å that are opposed in this order have a mean cosine of −0.95, and the Fe1–Fe1 pairs at 6.98 Å that are parallel in this order have a mean cosine of +0.62. That is so near to this order that it counts as the same.", "In a classical Monte Carlo (UppASD) it orders at 41 K, against 84 K in mean field. The Curie–Weiss temperature is −113 K for these classical spins.", "Since this order isn't stable in the model, it has no magnons.", "With the same couplings, quantum spins that all had one S would have mean-field and Curie–Weiss temperatures (S + 1)/S times as large as these classical ones. But the model's moments differ in size, and if the real spins do too, no such factor holds.", "The remaining notes are on the crystal's structure and ground state.", "The crystal's relaxation began in space group I-4 with 11 atoms in the primitive cell, and didn't keep that symmetry."]}, "run_times": {"this_property": ["r²SCAN+U single point, 55 runs (spin-polarised): from 19 s (11 atoms, 150 k-points) to 12 min (22 atoms, 90 k-points) on 16 vCPUs, summing to 2.6 h.", "UppASD, classical Heisenberg Monte Carlo temperature scan with the model's ground state (3 spins and 19 couplings per cell, supercells of some thousands of spins): 24 s on 16 vCPUs (Intel Xeon).", "Together these used 42 vCPU-hours."]}}